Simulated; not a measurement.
{"formula": "Rb3KPo2", "space_group": "P-4m2", "property": "refractive index and optical absorption", "method": {"name": "r²SCAN with spin–orbit coupling, by independent particles, with the shift that would give HSE06's gap without the coupling, and without excitons, local fields or phonons", "program": "dft", "known_error": "In our tests it missed 15 measured gaps of compounds of Tl, Pb or Bi by 0.4 eV on average, mostly too low, and eight refractive indices were 4% too high."}, "notes": ["Each transition is smeared by 0.1 eV, which limits how well an onset is placed.", "The remaining notes are on the crystal's structure and ground state.", "Nearly all the compounds of Po from which the hull is built are copies of like elements' compounds, so a missing competing phase is likelier than usual.", "Without spin–orbit coupling, the gap in r²SCAN+rVV10 of a compound of Pb, Bi or Po can be far wider than the real one, as it is in PbTe and Bi₂Te₃.", "With spin–orbit coupling a gap in r²SCAN+rVV10 is usually too narrow, so it needn't be nearer the real one than the gap without."], "structure": {"cell": {"a": 6.06, "c": 8.567}, "sites": [["Rb", "1a", 0, 0, 0], ["Rb", "1b", 0.5, 0.5, 0], ["Rb", "1c", 0.5, 0.5, 0.5], ["K", "1d", 0, 0, 0.5], ["Po", "2g", 0, 0.5, 0.2557]], "relaxed_in": "r²SCAN+rVV10", "starting_structure": "a guess, made by putting other elements into another crystal's structure, with its cell estimated from like compounds, by learned potentials and a fit to DFT's volumes"}, "values": {"refractive_index_at_long_wavelengths": 2.01, "electronic_permittivity": 4.05, "refractive_index_at_589_nm": 2.31, "birefringence_at_long_wavelengths": 0.0, "birefringence_at_589_nm": 0.001, "abbe_number": null, "onset_of_direct_absorption_at_1_per_μm_eV": 1.84, "onset_above_band_gap_eV": 0.18, "onset_of_direct_absorption_at_10_per_μm_eV": 2.82, "direct_absorption_at_589_nm_per_μm": 4.6, "efficiency_of_an_ideal_solar_cell_0.5_μm_thick_by_direct_absorption_percent": 23.8}, "ground_state": {"method": "r²SCAN+rVV10", "program": "dft", "energy_above_hull_meV_per_atom": 24, "magnetic_order": "none"}, "notes_on_the_results": {"notes": ["Every transition is moved up by 0.29 eV, which without the coupling would make the least direct gap 2.23 eV, as in HSE06. The coupling narrows r²SCAN's least direct gap by 0.54 eV, to 1.39 eV, which the shift makes 1.69 eV. It narrows r²SCAN's band gap by 0.51 eV, and the same change turns the 2.17 eV in HSE06 into 1.66 eV.", "Up to 9 eV, the mean ε₂, smoothed by 0.1 eV, has peaks of 4.7 at 3.5 eV, 5.1 at 4.6 eV and 3.5 at 7.3 eV.", "Light of 589 nm lies above the direct gap, so the index there is the real part of a complex one, which we haven't tested and which can change fast with the wavelength. The mean index doesn't rise from 656 nm to 486, where it is 2.33 and 2.31, so it has no Abbe number.", "Sunlight (AM1.5G) offers 23.7 mA/cm² above the band gap of 1.66 eV, of which a film 500 nm thick on a mirror, with no reflection at its front, absorbs 19.1. With only the radiative loss of a perfect absorber with that gap, a film's efficiency would be 23.8%.", "Without the coupling, by the same functional and shift, absorption would reach 1 per μm at 2.36 eV, which is 0.19 eV above its band gap of 2.17 eV; the index at 589 nm would be 2.16; a film's efficiency would be 14.2%."]}, "run_times": {"this_property": ["r²SCAN single point, 2 runs (6 atoms): 12 s (36 k-points) and 20 s (108 k-points) on 4 vCPUs (Intel Xeon).", "r²SCAN single point with band energies, 2 runs (6 atoms, 36 k-points): 29 s (bands at 22 k-points) and 65 s (bands at 64 k-points) on 4 vCPUs (Intel Xeon).", "HSE06 single point (6 atoms, 32 k-points): 13 s on 16 vCPUs (Intel Xeon).", "r²SCAN+SOC single point with band energies (6 atoms, 36 k-points, with a search for the band edges over many further k-points): 92 s on 16 vCPUs (Intel Xeon).", "r²SCAN+SOC single point with independent-particle optics (6 atoms, 64 k-points, 4,096-point k-mesh for the optics, 102 empty bands): 25 min on 16 vCPUs (AMD EPYC).", "r²SCAN single point with independent-particle optics (6 atoms, 64 k-points, 4,096-point k-mesh for the optics, 51 empty bands): 2.2 min on 16 vCPUs (AMD EPYC).", "r²SCAN single point with independent-particle optics (6 atoms, 64 k-points, 51 empty bands, k·p interpolation between the k-points): 3.7 min on 4 vCPUs (Intel Xeon).", "Together these used 8.0 vCPU-hours."]}}